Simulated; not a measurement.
{"formula": "MgZn3F8", "space_group": "Cm", "property": "surface energy and band edges", "of": {"face": "(1 1 0)", "terminations": ["F, with F at 0.35 Å and Mg at 0.59 Å beneath it as cut", "F, with F at 0.34 Å and Zn at 0.60 Å beneath it as cut"]}, "method": {"name": "r²SCAN on a slab, with HSE06 for the band edges that are marked so", "program": "dft", "known_error": "In our tests on ten faces, ionisation energies were on average 0.4 eV off in HSE06 and 0.8 in r²SCAN, and up to 1.1 and 1.7 too low (MgO), and seven faces' affinities 0.3 and 0.4 eV off on average, and up to 0.9 and 1.2; the surface energy is untested."}, "notes": ["The cut breaks 7.0 Zn–F (2.02 to 2.03 Å) and 2.3 Mg–F (2.00 Å) bonds per nm², for the two new faces together.", "The slab's two sides differ, so its energy and stress are their means, and any pair of numbers is in the order of the terminations.", "The slab is bare and stoichiometric. A learned potential (PET-OMat) chose its cut and starting positions, from which r²SCAN relaxed it, with its middle held. A reconstruction may have been missed.", "The remaining notes are on the crystal's structure and ground state.", "The gap of a halide in r²SCAN is typically 25 to 35% too narrow, by our tests."], "structure": {"cell": {"a": 12.755, "b": 3.901, "c": 6.671, "beta": 106.92}, "sites": [["Mg", "2a", 0, 0, 0], ["Zn", "2a", 0.1008, 0, 0.5893], ["Zn", "2a", 0.2994, 0, 0.0063], ["Zn", "2a", 0.3992, 0, 0.5939], ["F", "2a", 0.0616, 0, 0.2927], ["F", "2a", 0.1359, 0, 0.9172], ["F", "2a", 0.2637, 0, 0.6822], ["F", "2a", 0.3294, 0, 0.3028], ["F", "2a", 0.468, 0, 0.9502], ["F", "2a", 0.5605, 0, 0.5982], ["F", "2a", 0.8415, 0, 0.0003], ["F", "2a", 0.9359, 0, 0.6655]], "relaxed_in": "r²SCAN", "starting_structure": "a calculated one from the Alexandria database", "slab": {"atoms": 60, "thickness_A": 18.6, "surface_cell": {"a": 6.67, "b": 6.67, "gamma": 106.2}}}, "values": {"mean_surface_energy_J_per_m2": 0.42, "ionisation_energy_eV": [8.17, 8.38], "electron_affinity_eV": [3.39, 3.6], "ionisation_energy_hse06_eV": [9.52, 9.71], "electron_affinity_hse06_eV": [2.95, 3.14], "mean_tensile_surface_stress_averaged_over_directions_N_per_m": 0.9, "outer_atoms_move_out_from_slab_middle_A": [{"F": -0.12}, {"F": -0.05}]}, "ground_state": {"method": "r²SCAN", "program": "dft", "energy_above_hull_meV_per_atom": 68, "magnetic_order": "none"}, "run_times": {"this_property": ["The learned potential PET-OMat, first guess at the structure, which DFT may not use (12 atoms): 10 s on 4 vCPUs (AMD EPYC).", "The learned potential PET-OMat, screening and relaxations of candidate slabs, 4 runs (at most 128 atoms): from 62 s (1 face) to 7.2 min (14 faces) on 16 vCPUs, summing to 12 min.", "r²SCAN relaxation in a fixed cell, 6 runs (cell with vacuum): from 18 s (24 atoms, 15 k-points, 5 steps) to 97 s (108 atoms, 6 k-points, 6 steps) on 16 vCPUs (Intel Xeon), summing to 4.6 min.", "r²SCAN single point, 8 runs (cell with vacuum): from 8 s (36 atoms, 9 k-points) to 52 s (108 atoms, 6 k-points) on 16 vCPUs, summing to 3.4 min.", "r²SCAN single point, 8 runs: from 16 s (12 atoms, 78 k-points) to 41 s (72 atoms, 2 k-points, cell with vacuum) on 4 vCPUs (Intel Xeon), summing to 3.2 min.", "r²SCAN single point with band energies, 3 runs (cell with vacuum): from 39 s (36 atoms, 18 k-points, bands at 26 k-points) to 1.7 min (60 atoms, 9 k-points, bands at 20 k-points) on 16 vCPUs, summing to 3.9 min.", "r²SCAN single point with band energies, 2 runs (12 atoms, bands at 1 k-point): 11 s (36 k-points) and 14 s (60 k-points) on 4 vCPUs (Intel Xeon).", "HSE06 single point with band energies (12 atoms, 36 k-points, bands at 1 k-point): 13 s on 16 vCPUs (Intel Xeon).", "HSE06 single point, 3 runs (cell with vacuum): from 37 s (36 atoms, 4 k-points) to 54 s (72 atoms, 2 k-points) on 16 vCPUs (Intel Xeon), summing to 2.3 min.", "Together these used 7.2 vCPU-hours.", "These runs were for 4 cuts of its faces together."]}}